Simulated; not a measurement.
{"formula": "C10H8CdCl2I2N2", "space_group": "P2_1/c", "property": "Bader charges", "method": {"name": "r²SCAN+rVV10, with Bader's analysis of the density", "program": "our DFT code", "known_error": "In our tests on over 100 crystals, our DFT code's and VASP's mean charges of an element differed by 0.01 e in the median, and by about 0.3 e at most, in perchlorates, where our DFT code's match a calculation with all the electrons."}, "notes": ["Sites are numbered by element in the order of the structure's list, and are given only where an element's atoms differ by 0.05 e or more.", "A Bader charge is not an oxidation state: in a salt it's usually smaller, and in an alloy it also counts how the atoms share the space.", "Our own script averages the atoms' charges, and gives any maximum of the density on a bond between two like atoms of a non-metal or metalloid to those atoms.", "The values leave out spin–orbit coupling.", "The remaining notes are on the crystal's structure and ground state.", "The gap in r²SCAN+rVV10 is typically 20 to 30% too narrow, by our tests."], "caution": "The crystal's structure or ground state is in some doubt; see the notes after the results.", "values": {"mean_charges_e": {"N": -1.33, "H": 0.1, "Cd": 1.03, "C": 0.23, "I": -0.53, "Cl": -0.23}, "charges_of_unlike_sites_e": {"C1": -0.02, "C2": 0.01, "C3": 0.53, "C4": 0.58, "C5": 0.06}, "mean_basin_volumes_Å3": {"N": 14.4, "H": 6.4, "Cd": 17.4, "C": 10.8, "I": 45.8, "Cl": 33.0}}, "structure": {"cell": {"a": 4.112, "b": 15.01, "c": 11.999, "beta": 92.63}, "sites": [["N", "4e", 0.0082, 0.1587, 0.0443], ["H", "4e", -0.0307, 0.0894, 0.6127], ["H", "4e", 0.2345, 0.7032, 0.7555], ["H", "4e", 0.1952, 0.636, 0.3044], ["H", "4e", 0.2166, 0.1943, 0.897], ["Cd", "2a", 0, 0, 0], ["C", "4e", 0.1304, 0.7235, 0.8328], ["C", "4e", -0.0187, 0.16, 0.5942], ["C", "4e", 0.1108, 0.687, 0.36], ["C", "4e", 0.118, 0.2191, 0.9734], ["C", "4e", 0.1108, 0.1903, 0.4964], ["I", "4e", 0.5112, 0.5314, 0.6739], ["Cl", "4e", 0.2648, 0.1162, 0.4016]], "relaxed_in": "r²SCAN+rVV10", "starting_structure": "a measured one from the Crystallography Open Database"}, "ground_state": {"method": "r²SCAN+rVV10", "program": "our DFT code", "energy_above_hull_meV_per_atom": 305, "magnetic_order": "none"}, "notes_on_the_results": {"notes": ["The remaining notes are on the crystal's structure and ground state.", "Its cell's c ends 8% shorter than in the measured structure from which it began. The calculation leaves out thermal and zero-point expansion."]}, "run_times": {"this_property": ["Our DFT code, r²SCAN+rVV10 single point with Bader charges (50 atoms, 56 k-points): 42 s on 16 vCPUs (AMD EPYC)."]}}